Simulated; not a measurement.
{"formula": "Nb3NiB7", "space_group": "Cmcm", "property": "electric field gradients and quadrupole couplings", "method": {"name": "r²SCAN", "program": "our DFT code", "known_error": "In our tests on 74 crystals, 83 quadrupole couplings of various elements lay typically 10% from the measured ones, and within 25% four times in five, though small ones can be far off."}, "notes": ["The gradients are for atoms at rest. Vzz is the tensor's principal value of largest size. A coupling is the size of eQVzz/h, for the isotope's tabulated quadrupole moment Q (Stone, IAEA, INDC(NDS)-0833, 2021). A site's number counts its element's sites in the structure's order.", "The gradient at Ni is less sure than the known error says. In our repeats of gradients over 0.3 × 10²¹ V/m² that passed our other checks, our DFT code's and VASP's sizes differed by over a quarter at 17 of 48 sites of Ni and 12 of 44 of Ir, against 4% of all others."], "caution": "Some of these results are doubtful; see the notes after them.", "structure": {"cell": {"a": 3.191, "b": 14.401, "c": 8.739}, "sites": [["Nb", "4c", 0, 0.2472, 0.25], ["Nb", "8f", 0, 0.1072, 0.5539], ["Ni", "4c", 0, 0.0489, 0.25], ["B", "4c", 0, 0.4306, 0.25], ["B", "8f", 0, 0.2723, 0.5321], ["B", "8f", 0, 0.367, 0.6506], ["B", "8f", 0, 0.4854, 0.5936]], "relaxed_in": "r²SCAN", "starting_structure": "a calculated one from the Alexandria database"}, "values": {"sites": {"Nb1": {"Vzz_1e21_V_per_m2": 1.13, "asymmetry": 0.11, "isotope": "93Nb", "quadrupole_coupling_size_MHz": 8.74, "highest_NQR_line_MHz": 1.46}, "Nb2": {"Vzz_1e21_V_per_m2": -1.66, "asymmetry": 0.23, "isotope": "93Nb", "quadrupole_coupling_size_MHz": 12.8, "highest_NQR_line_MHz": 2.13}, "Ni": {"Vzz_1e21_V_per_m2": -2.04, "asymmetry": 0.33, "isotope": "61Ni", "quadrupole_coupling_size_MHz": 7.98, "highest_NQR_line_MHz": 4.06}, "B1": {"Vzz_1e21_V_per_m2": -0.52, "asymmetry": 0.17, "Vzz_axis": "along c", "isotope": "11B", "quadrupole_coupling_size_MHz": 0.511, "highest_NQR_line_MHz": 0.257}, "B2": {"Vzz_1e21_V_per_m2": -0.46, "asymmetry": 0.22, "Vzz_axis": "towards a neighbouring B", "isotope": "11B", "quadrupole_coupling_size_MHz": 0.452, "highest_NQR_line_MHz": 0.228}, "B3": {"Vzz_1e21_V_per_m2": 0.65, "asymmetry": 0.31, "Vzz_axis": "along a", "isotope": "11B", "quadrupole_coupling_size_MHz": 0.636, "highest_NQR_line_MHz": 0.323}, "B4": {"Vzz_1e21_V_per_m2": 0.42, "asymmetry": 0.71, "Vzz_axis": "along a", "isotope": "11B", "quadrupole_coupling_size_MHz": 0.412, "highest_NQR_line_MHz": 0.222}}}, "ground_state": {"method": "r²SCAN", "program": "our DFT code", "energy_above_hull_meV_per_atom": 95, "magnetic_order": "none"}, "notes_on_the_results": {"notes": ["By Löwdin's projections, B1's p orbital along the axis of Vzz holds 0.87 electrons, and the two across it 0.88 each on average; B2's p orbital along the axis of Vzz holds 0.87 electrons, and the two across it 0.87 each on average; B3's p orbital along the axis of Vzz holds 0.89 electrons, and the two across it 0.88 each on average. These counts move charge from anions to cations, so they compare only between sites with like neighbours, and to about 0.03 electron. In our tests an imbalance of under 0.2 electron followed the gradient poorly.", "At Nb1, Nb2 and Ni, a coarser mesh of k-points may change the gradient by up to a quarter, or by 0.04 × 10²¹ V/m² where it is small."]}, "run_times": {"this_property": ["Our DFT code, r²SCAN single point with electric field gradients, 2 runs (22 atoms): 6 s (540 k-points) and 13 s (1,120 k-points) on 16 vCPUs (AMD EPYC).", "Our DFT code, r²SCAN single point (22 atoms, 540 k-points): 28 s on 16 vCPUs (Intel Xeon).", "Together these used 13 vCPU-minutes."]}}